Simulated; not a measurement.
{"formula": "CrN6H18I7", "space_group": "C2/m", "property": "refractive index and optical absorption", "method": {"name": "r²SCAN+U+rVV10 by independent particles, moved to HSE06's gap, without excitons, local fields, phonons or spin–orbit coupling", "program": "dft", "known_error": "We have no test on magnets, and in our tests on 54 other crystals with direct gaps over 1.2 eV, it missed the refractive index measured below the gap by 3% on average."}, "notes": ["In a magnet one shift for all transitions is crude, and those within an ion's own shell, which colour many such crystals, are missing. If p, d or f levels of I form a band edge, spin–orbit coupling mixes them, which can brighten a weak or forbidden transition, though not one that parity forbids, and can shrink the spread between polarisations.", "Spin–orbit coupling, which is left out, narrows the band gap by an estimated 0.17 eV, and may move the onsets by as much.", "The onsets share the error of HSE06's gap. In our tests on 44 magnetic insulators of 3d metals, HSE06 missed the measured gap, mostly an edge of absorption, by 0.7 eV on average, and was usually too wide.", "Coordinates of k are in the reciprocal axes of the conventional cell.", "The remaining notes are on the crystal's structure and ground state.", "In our tests on oxides, the gap in r²SCAN with a U missed measured ones by 0.5 eV on average, and was about as often too wide as too narrow.", "With spin–orbit coupling a gap in r²SCAN+U+rVV10 is usually too narrow, so it needn't be nearer the real one than the gap without.", "r²SCAN+U+rVV10 can choose the wrong magnetic order, or give one to a crystal that really has none."], "caution": "The crystal's structure or ground state is in some doubt; see the notes after the results.", "structure": {"cell": {"a": 15.929, "b": 7.78, "c": 9.446, "beta": 121.93}, "sites": [["Cr", "2a", 0, 0, 0], ["N", "4i", 0.1422, 0, 0.0443], ["N", "8j", 0.0437, 0.1923, 0.1803], ["H", "4i", 0.1948, 0, 0.1699], ["H", "8j", 0.014, 0.2682, 0.839], ["H", "8j", 0.0929, 0.2761, 0.1783], ["H", "8j", 0.0774, 0.1511, 0.301], ["H", "8j", 0.1585, 0.1044, -0.0024], ["I", "2d", 0, 0.5, 0.5], ["I", "4i", 0.1021, 0, 0.6262], ["I", "4i", 0.3116, 0, 0.4864], ["I", "4i", 0.3339, 0, 0.9575]], "relaxed_in": "r²SCAN+U+rVV10 (U = 1 eV on Cr)", "starting_structure": "a calculated one from the Materials Project"}, "values": {"refractive_index_at_long_wavelengths": 2.23, "electronic_permittivity": 4.99, "refractive_index_at_589_nm": 2.61, "refractive_index_at_589_nm_by_polarisation": {"along b": 1.86, "at 5° from c": 2.25, "nearly perpendicular to the bc plane": 3.44}, "birefringence_at_long_wavelengths": 0.94, "birefringence_at_589_nm": 1.588, "abbe_number": null, "onset_of_direct_absorption_at_1_per_μm_eV": 2.5, "onset_above_band_gap_eV": 0.15, "onset_of_direct_absorption_at_10_per_μm_eV": 2.55, "direct_absorption_at_589_nm_per_μm": 0, "efficiency_of_an_ideal_solar_cell_0.5_μm_thick_by_direct_absorption_percent": 12.0}, "ground_state": {"method": "r²SCAN+U+rVV10", "program": "dft", "energy_above_hull_meV_per_atom": 18, "magnetic_order": "ferromagnetic", "kind_of_order_is_decided_in_this_method": false}, "notes_on_the_results": {"notes": ["Every transition is moved up by 0.62 eV, which makes the least direct gap 2.36 eV, as in HSE06. That is also its band gap, to within 0.02 eV.", "The transition across r²SCAN+U+rVV10's least direct gap, at a point near k = (0, 0, 0.33), is forbidden or nearly so: its Kane energy 2|p|²/m is under 0.01 eV. The first transition at that point whose mean Kane energy is 1 eV or more lies 0.22 eV higher.", "Some polarisation reaches 1 per μm at 2.49 eV, and at 2.81 eV all of them do, a spread of 0.32 eV. The first polarisation lies at 58° from c and the last at 20° from c, 78° apart.", "Up to 9 eV, the mean ε₂, smoothed by 0.1 eV, has peaks of 11 at 3.2 eV and 6.0 at 7.5 eV.", "The mean index rises by 1.0690 from 656 to 486 nm, for an Abbe number of 1.5, which doesn't count, since the crystal absorbs at or near those wavelengths.", "Sunlight (AM1.5G) offers 8.1 mA/cm² above the band gap of 2.35 eV, of which a film 500 nm thick on a mirror, with no reflection at its front, absorbs 6.4. With only the radiative loss of a perfect absorber with that gap, a film's efficiency would be 12.0%.", "The remaining notes are on the crystal's structure and ground state.", "The magnetic order is undecided, since the lowest states are too close to rank with confidence. The spins lie 7.8 Å or more apart and hardly couple, so they would be paramagnetic at all but the lowest temperatures."]}, "run_times": {"this_property": ["HSE06 single point with band energies (32 atoms, 16 k-points, bands at 5 k-points, spin-polarised): 57 s on 16 vCPUs (AMD EPYC).", "r²SCAN+U+rVV10 single point with independent-particle optics (32 atoms, 108 k-points, 200 bands, k·p interpolation between the k-points, spin-polarised): 78 s on 16 vCPUs (AMD EPYC).", "r²SCAN+U+rVV10 single point with independent-particle optics (32 atoms, 108 k-points, 1 k-point for the optics, 52 empty bands, spin-polarised): 72 s on 16 vCPUs (AMD EPYC).", "Together these used 55 vCPU-minutes."]}}